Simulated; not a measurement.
{"material": "amorphous C₄₇Si₄₆H₇ at 2.418 g/cm³", "nominal_atomic_percent": {"C": 47.0, "H": 7.0, "Si": 46.0}, "how_its_cells_were_made": "Learned potentials (NEPs) cooled 6 melts of about 105 atoms (starting temperature 3400 to 3900 K) at 7.7 to 140 K/ps, at the stated density. Of several coolings of each, the amorphous one of lowest energy was annealed by the learned potential PET-MAD. The amorphous ones were 6 from the NEP fitted to PBEsol. VASP, in r²SCAN+rVV10 without spin, then relaxed each glass's atoms at 0 K. Springs hindered gas molecules from forming while it was hot. The density is an input. So fast a quench leaves far more dangling bonds than a real film has, and the composition may really crystallise or unmix.", "cell": "Number 6 of 6. One cell's values scatter about the glass's.", "atoms_in_the_cell": {"C": 49, "H": 6, "Si": 48}, "structure": {"method": "A learned potential's quench, last relaxed in r²SCAN+rVV10 by our DFT code.", "cubic_cell_side_angstrom": 11.009, "positions_angstrom": {"C": [[7.9, 7.12, 2.52], [8.93, 8.52, 8.85], [0.2, 4.65, 2.5], [1.63, 4.67, 8.05], [4.46, 3.96, 8.3], [5.54, 1.55, 7.22], [7.04, 1.15, 0.97], [5.64, 2.22, 3.63], [5.43, 0.25, 9.78], [10.85, 7.7, 4.0], [9.1, 10.27, 2.95], [4.24, 4.51, 9.54], [6.28, 4.42, 1.55], [2.66, 1.8, 9.01], [4.87, 6.6, 3.35], [1.54, 1.94, 0.86], [4.47, 2.48, 0.54], [9.97, 10.73, 0.01], [9.13, 4.77, 0.69], [9.18, 9.58, 5.92], [11.0, 10.98, 8.26], [0.94, 10.29, 2.35], [3.37, 10.34, 8.03], [1.84, 10.13, 10.72], [1.23, 10.49, 5.49], [2.16, 2.71, 5.99], [7.32, 0.72, 5.4], [4.01, 0.24, 1.98], [9.86, 1.78, 1.7], [6.25, 9.28, 4.11], [3.21, 3.61, 3.03], [8.62, 6.94, 6.48], [3.06, 8.77, 3.98], [6.97, 3.2, 9.62], [10.48, 7.76, 1.01], [9.46, 5.13, 8.55], [0.27, 7.3, 7.11], [8.26, 0.57, 8.64], [10.63, 4.75, 5.62], [10.22, 2.72, 9.65], [3.89, 0.27, 4.99], [0.79, 1.93, 3.85], [6.27, 9.49, 7.27], [9.97, 1.8, 6.3], [0.97, 5.19, 10.58], [8.37, 3.23, 3.55], [2.18, 5.7, 4.95], [3.67, 8.49, 5.54], [7.29, 3.77, 6.26]], "H": [[7.96, 4.2, 3.88], [2.59, 9.33, 10.63], [4.96, 8.41, 9.6], [2.97, 6.85, 9.41], [1.02, 7.99, 7.53], [9.72, 7.77, 0.2]], "Si": [[5.04, 9.64, 8.77], [5.01, 4.87, 2.91], [5.21, 0.72, 0.56], [0.39, 5.71, 4.08], [7.09, 1.31, 9.95], [1.22, 9.27, 3.93], [0.13, 4.37, 9.17], [9.65, 3.56, 2.23], [8.71, 0.32, 1.37], [9.51, 10.18, 9.26], [5.57, 3.84, 10.83], [8.87, 5.09, 6.61], [9.69, 7.0, 8.18], [8.07, 8.61, 7.24], [5.63, 3.85, 4.9], [0.27, 2.91, 5.49], [10.73, 0.61, 2.92], [4.21, 2.16, 2.44], [10.06, 7.89, 5.72], [2.22, 0.15, 1.28], [8.32, 2.32, 5.37], [0.27, 9.52, 0.7], [7.0, 0.31, 7.21], [8.74, 3.99, 9.92], [6.19, 3.23, 7.81], [8.02, 10.23, 4.49], [10.59, 10.85, 6.39], [6.33, 7.61, 3.27], [2.13, 1.12, 4.96], [5.48, 1.26, 5.24], [3.09, 3.98, 4.88], [2.7, 3.23, 7.71], [2.83, 2.49, 10.71], [1.45, 3.16, 2.47], [5.43, 9.03, 5.71], [10.88, 5.72, 0.9], [7.74, 5.62, 1.55], [9.87, 1.54, 8.22], [2.46, 5.45, 9.57], [3.42, 7.02, 4.4], [10.75, 1.58, 0.11], [2.94, 10.03, 6.26], [4.26, 0.96, 8.45], [6.95, 2.64, 2.38], [1.78, 10.99, 8.99], [1.04, 5.67, 6.59], [4.26, 10.16, 3.51], [9.53, 8.18, 2.63]]}}, "density": {"method": "It's an input.", "g_per_cm3": 2.42}, "pressure": {"method": "The static pressure at that density, in r²SCAN+rVV10 by our DFT code.", "known_error": "It was within 1.5 GPa of VASP's in 19 films. It depends on the quench, and isn't a prediction of a deposited film's stress.", "caution": "Some of these results are doubtful; see the notes after them.", "gpa": -10.1, "notes_on_the_results": {"caution": ["At this density the quenched network is strongly stretched, so the values below aren't those of a film that is free of stress."]}}, "thermal_conductivity": {"method": "Calculated by the harmonic theory of Allen and Feldman, in r²SCAN+rVV10 without spin, by our plane-wave PAW DFT code. That relaxed the cell's atoms again at its volume, to 0.003 eV/Å, and found its force constants by perturbation theory, at 500 eV and the k-point (¼, ¼, ¼). They were interpolated to 4×4×4 wavevectors, with the long-ranged forces of the Born charges. A mode's diffusivity sums its couplings to the others by the heat flux, and we gave that sum's delta function a Gaussian's standard deviation of 1.7 meV, which is four spacings of the lower half of the modes. The modes have Bose–Einstein statistics, and the structure is frozen at every temperature. Anharmonicity, the long free paths of sound waves, any electrons' heat and a film's interfaces are left out.", "known_error": "It failed its check, and can read far too low. For 17 films of silicon nitride, silicon and carbon at room temperature, it gave a median 0.7 of the measured value, and 0.4 to 1.0 for eight in ten. It told them apart no better than one constant does. Hydrogenated silicon came out at a third of the measured value, and a bulk diamond-like carbon at under a tenth. Three carbon films read 0.8 to 1.5 at room temperature, and 0.4 to 0.9 at 100 K.", "cautions": ["Some of these results are doubtful; see the notes after them."], "at_300_k_w_per_m_k": 1.14, "along_x_y_and_z_at_300_k_w_per_m_k": [1.25, 0.944, 1.22], "by_temperature_w_per_m_k": {"100 K": 0.455, "150 K": 0.718, "200 K": 0.909, "250 K": 1.04, "300 K": 1.14, "400 K": 1.26, "500 K": 1.33, "600 K": 1.37}, "notes_on_the_results": {"cautions": ["In this cell, halving or doubling the Gaussian changes the value at 300 K by 11%.", "In this cell, halving or doubling the Gaussian changes the value at 100 K by 24%."]}}, "dielectric_response": {"method": "Perturbation theory in r²SCAN+rVV10 by our DFT code, on a shifted 2×2×2 mesh, with the ions' part from the harmonic modes at Γ. One soft mode can dominate that part in a cell.", "known_error": "These weren't checked against measurements, and defect levels in a quenched cell's gap can inflate them. In 16 cells the electronic constant was a median 7% above that of a method in VASP, and the static one 11%.", "electronic_dielectric_constant": 6.87, "static_dielectric_constant": 10.5, "mean_born_charges_e": {"C": -2.49, "H": -0.16, "Si": 2.56}}, "run_times": ["r²SCAN+rVV10 relaxation, perturbation theory with a field and Allen–Feldman sums in our DFT code (103 atoms): 626 s on 16 vCPUs (AMD EPYC)."]}